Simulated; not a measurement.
{"formula": "BiVO4", "space_group": "I4_1/a", "property": "point defect", "of": {"defect": "Mo on V's site"}, "method": {"name": "HSE06 supercell at one k-point, with the atoms held where r²SCAN left them after a search in PBEsol, and corrected for its size", "program": "VASP 6.6.1, with our DFT code for the band gap and the permittivities, and pydefect 0.10.1 for the correction", "known_error": "Twenty donors' levels were 0.13 eV from measured ones on average, but the eight deeper than 0.1 eV were 0.3 off and the worst 1.2."}, "notes": ["Charges from +1 to −1 were calculated, in a supercell of 60 atoms whose images lie 10.0 Å apart. There, at one mean-value k-point, away from Γ, VASP relaxed seven defect structures with PBEsol, and then, with r²SCAN, the best at each charge that the defect held. A relaxation stops, often at its first step in the second functional, once it is predicted to gain under 4 meV more in the first or 8 meV in the second, and that gain is counted. One that runs out of steps may have up to 50 meV left. The size correction (after Kumagai and Oba) uses a static permittivity of 67 to 90 by axis.", "Where Mo has a partly filled d or f shell, its levels are less sure, since its structures and spins are r²SCAN's, and a hybrid too can misplace such a shell.", "Only the nearest neighbours are listed, so longer bonds may be left out.", "In such a compound of Bi and V, HSE06's gap may be too wide as well as too narrow, and the levels' depths err with it.", "The remaining notes are on the crystal's structure and ground state.", "With spin–orbit coupling a gap in r²SCAN is usually too narrow, so it needn't be nearer the real one than the gap without."], "caution": "Some of these results are doubtful; see the notes after them.", "structure": {"origin_choice": 2, "cell": {"a": 5.121, "c": 11.621}, "sites": [["Bi", "4a", 0, 0.25, 0.125], ["V", "4b", 0, 0.25, 0.625], ["O", "16f", 0.1391, 0.0011, 0.7037]], "relaxed_in": "r²SCAN", "starting_structure": "a calculated one from the Materials Project"}, "values": {"host_band_gap_eV": 3.29, "stable_charges": null, "transition_levels": [{"charges": "+1/0", "above_valence_band_eV": null, "below_conduction_band_eV": null}]}, "ground_state": {"method": "r²SCAN", "program": "our DFT code", "energy_above_hull_meV_per_atom": 0, "magnetic_order": "none"}, "notes_on_the_results": {"notes": ["VASP then ran HSE06 on two of the defect's structures and on the perfect cell, with the atoms held. Those are the states that were stable in r²SCAN or might become so, and the hybrid hasn't tested any other charge. The valence-band top is the perfect cell's highest level, moved by r²SCAN's step from its k-point to the true top, and the gap of 3.3 eV is HSE06's by our DFT code. These values leave out spin–orbit coupling, which narrows the ground state's gap by 0.14 eV.", "The study in r²SCAN has these doubts. An electron traps itself beside it by 0.55 eV, and in the perfect crystal by 0.42 eV, so the defect hardly binds it, and the energy and levels at a charge of 0 aren't counted. The hybrid ran only on its structures, so a level beside a charge of 0 isn't settled here either.", "As the Fermi level rises through the gap, the defect's charge seems to go from +1 to 0. (+1/0) isn't settled, and came out 2.39 eV above the valence-band top and 0.90 eV below the conduction-band bottom. No negative state was found to be stable in the gap (but no starting structure put a second electron into the first one's distortion).", "Counting from the valence-band top, the study from r²SCAN's energies, in the same gap, has (+1/0) at 2.74 eV. That study's energy at a charge of 0 isn't plain r²SCAN's, whose self-interaction tends to spread a carrier. The trapped electron's energy is taken from its orbital, as calculated in the same structure without that carrier. Not all of that study's levels are settled.", "At a charge of +1, it has 4 O at 1.77 Å, where V had 4 O at 1.72 Å. At a charge of 0, with one unpaired electron and 85% of the atoms' spin on one V, it has 4 O at 1.78 Å, where V had 4 O at 1.72 Å.", "At a charge of 0, HSE06 leaves a force of 0.8 eV/Å, net of any in the perfect cell, on an atom, so that state might gain up to some tenths of an eV by relaxing. With self-interaction taken out, the study in r²SCAN traps an electron 0.55 eV from the conduction-band bottom, at a charge of 0. Methods can differ by half an eV or more on such a carrier, even on one structure.", "The remaining notes are on the crystal's structure and ground state.", "The crystal's relaxation began in space group C2/c with 12 atoms in the primitive cell, and ended within 0.03 Å of the higher symmetry of space group I4_1/a.", "Without spin–orbit coupling, a wide gap in r²SCAN of an oxide of Bi is typically within about 10% of the measured edge of absorption."]}, "run_times": {"this_property": ["Our DFT code, r²SCAN single point, 2 runs (12 atoms): 6 s (75 k-points) and 16 s (256 k-points) on 4 vCPUs (AMD EPYC).", "Our DFT code, r²SCAN single point with band energies (12 atoms, 75 k-points, bands at 125 k-points): 9 s on 16 vCPUs (AMD EPYC).", "Our DFT code, r²SCAN single point with band energies (12 atoms, 128 k-points, bands at 4 k-points): 12 s on 4 vCPUs (AMD EPYC).", "Our DFT code, HSE06 single point with band energies (12 atoms, 75 k-points, bands at 7 k-points): 92 s on 16 vCPUs (AMD EPYC).", "Our DFT code, r²SCAN DFPT Γ-point phonons, permittivity and Born charges with their ground state (12 atoms, 96 k-points, further k-points of its own for the field's response): 28 s on 16 vCPUs (AMD EPYC).", "Our DFT code, r²SCAN DFPT Γ-point phonons with their ground state (12 atoms, 384 k-points): 54 s on 16 vCPUs (AMD EPYC).", "pydefect, finite-size charge corrections, 16 runs: 2 to 3 s each on 4 vCPUs (AMD EPYC), summing to 42 s.", "Its runs, timed or not, include those on the perfect crystal, and the semilocal search for the defect's structures."]}}